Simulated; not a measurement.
{"material": "amorphous SiO₂/largely crystalline HfO₂ with an oxide layer of 50% Ca and 50% Na", "family": "dipole layers between amorphous silica and largely crystalline hafnia", "design": {"dopant": "Na", "codopant": "Ca", "share": 50}, "added_cations_1e14_per_cm2": {"Ca": 3.63, "Na": 3.63}, "method": "Learned potentials made this structure. NEP89 quenched the two films, and PET-MAD relaxed them, and then, with every mass set to 25 u, melted the middle of the stack at 5000 K, held it at 3200 K for 4.5 ps, cooled it to 1400 K in 9 ps and then to 100 K, and relaxed it. r²SCAN at 500 eV (PAW, Γ point, dipole correction) then relaxed it for up to 12 steps, towards 0.12 eV/Å. Atoms tagged 0 stayed where the potentials put them, and those tagged 2 moved as one body. The undoped stacks' and crystalline oxides' values were calculated beforehand in the DFT code, with the same PAW files. A threshold shift is the vacuum step of a blank, which is the same stack with a layer of HfO₂, less this stack's.", "check_against_measurements": "This method missed its check: for six elements, differences between mean shifts were 0.32 V off, where 0.25 was allowed and predicting no change gives 0.44. That supports a large change's direction, and not its size. The other quantities are unchecked. No measured shift was compared for Ca. No measured shift was compared for Na.", "limits": "There is no silicon channel, gate metal or fixed charge, and the layer was put at the interface by hand. The potentials have no explicit long-range electrostatics. PET-MAD's energies favour large dipoles more than r²SCAN's do, so it probably exaggerates differences between layers. The slab's free faces can set its gap. The melt's height is fixed by an assumed volume for each oxide, which the added thickness mostly repeats.", "note": "This is one small glass. Its step scatters from glass to glass by 0.6 to 1.2 V, depending on the layer, so only the mean of many is a prediction. A state's shares are as the DFT code divides it among the atoms, and another division would give other shares.", "zero_of_the_shifts": "The blank only adds HfO₂ to HfO₂, which should shift nothing, yet its vacuum step lies 0.26 ± 0.05 V from that of the stack with no layer, for an unknown cause. So the zero of these shifts is unsure by about that much, and those from the blank were mostly more negative than the measured ones.", "threshold_shift_of_all_cells_V": {"mean": -1.185, "standard_error": 0.087, "cells": 128, "mean_from_the_stack_with_no_layer": -0.92}, "r2SCAN": {"vacuum_step_hafnia_less_silica_eV": 0.983, "slab_gap_eV": 2.887, "highest_filled_state_shares": {"O": 0.94, "Si": 0.0, "Hf": 0.06, "Ca": 0.0, "Na": 0.0}, "lowest_empty_state_shares": {"O": 0.67, "Si": 0.27, "Hf": 0.0, "Ca": 0.01, "Na": 0.05}, "threshold_shift_V": -2.405, "largest_force_left_eV_per_angstrom": 0.113, "dopants": {"Ca": {"effective_coordination_number": 5.04, "oxygen_bond_angstrom": 2.362, "share_of_its_oxygens_on_Si": 0.38, "share_of_its_oxygens_on_Hf": 0.71}, "Na": {"effective_coordination_number": 4.24, "oxygen_bond_angstrom": 2.388, "share_of_its_oxygens_on_Si": 0.82, "share_of_its_oxygens_on_Hf": 0.24}}, "Si_O_Si_bridges": 44, "oxygens_on_one_Si": 8, "O_O_bonds": 0}, "structure_from_the_learned_potentials": {"cell_angstrom": [10.5, 10.5, 29.0], "elements": "O O Si O O O O O O Si Si O Si Si Si O O O Si O O O Si O O O Si Si O O Si O O O Si O Si O O Si O O O O O Si O Si O Si Si O O Si Si Si O O O O O Si O O O O Si Si O O O O Hf Hf O Hf O O Hf O Hf O O Hf Hf O Hf O Hf O O O O O O Hf O O O O O Hf O Hf O O Hf Hf O O Hf O O O O O O O O O Hf O O O O Hf O O Hf Hf Hf O O Hf O Hf Hf O O O O O Hf O Ca Na Na Na Ca Na O O O O O Ca Ca O", "tags": "10000100011111010100010000011110100100011101110110011100100100010010101011121212111122212122221111112211112121212221212212112212111122222222112211111111111111", "positions_angstrom": [[5.293, 7.281, 12.039], [2.27, 1.735, 8.688], [4.449, 5.534, 6.49], [8.019, 7.15, 5.498], [8.524, 3.012, 6.722], [1.708, 8.534, 12.419], [5.318, 6.712, 5.75], [0.569, 9.319, 8.938], [6.514, 10.289, 7.988], [2.816, 0.746, 9.887], [5.932, 8.773, 11.614], [5.787, 8.736, 10.01], [1.087, 10.022, 12.28], [4.775, 1.098, 12.102], [6.81, 8.898, 8.806], [1.088, 0.308, 13.664], [5.598, 1.404, 6.125], [8.345, 9.023, 9.423], [6.651, 0.181, 6.39], [6.735, 7.722, 7.696], [9.37, 0.597, 8.141], [8.371, 3.523, 11.518], [8.494, 4.187, 7.835], [1.124, 5.967, 8.613], [9.398, 8.479, 7.189], [2.342, 7.92, 7.467], [1.857, 1.486, 7.1], [8.766, 5.156, 11.628], [4.126, 1.303, 10.629], [2.84, 1.724, 15.747], [5.818, 5.686, 11.716], [7.057, 4.287, 8.535], [5.151, 3.066, 15.06], [2.818, 5.676, 6.396], [5.484, 4.293, 8.88], [3.845, 1.677, 13.262], [4.62, 2.615, 6.623], [8.17, 0.663, 5.953], [8.886, 5.684, 7.419], [8.708, 9.992, 12.673], [10.03, 9.76, 11.693], [5.269, 4.768, 10.458], [1.88, 10.378, 6.868], [8.98, 9.418, 14.088], [9.524, 5.5, 12.966], [0.248, 4.747, 9.53], [4.791, 5.529, 8.086], [3.618, 2.588, 14.642], [8.903, 7.003, 15.6], [1.972, 9.331, 8.102], [1.638, 6.504, 7.147], [7.373, 5.972, 11.443], [4.939, 9.922, 12.283], [6.152, 4.176, 14.445], [9.27, 1.555, 6.818], [6.573, 7.714, 6.076], [1.109, 3.947, 10.56], [0.367, 1.914, 6.541], [4.869, 4.063, 5.89], [7.415, 9.209, 12.012], [4.868, 2.918, 8.224], [9.285, 6.987, 6.536], [3.149, 9.836, 9.094], [6.772, 5.279, 15.405], [9.59, 3.572, 8.863], [6.321, 9.27, 5.603], [7.628, 2.456, 12.524], [9.541, 9.507, 8.445], [1.691, 0.479, 11.042], [3.066, 2.214, 6.303], [9.648, 5.702, 10.33], [0.346, 6.641, 6.145], [4.19, 8.504, 16.727], [8.127, 4.667, 19.233], [0.728, 5.532, 14.977], [3.17, 0.742, 21.965], [6.784, 0.472, 19.748], [8.42, 9.834, 21.486], [5.065, 9.786, 19.418], [6.669, 7.428, 23.5], [10.417, 1.803, 18.208], [3.372, 6.896, 15.513], [10.145, 5.532, 19.854], [1.332, 0.068, 15.715], [10.17, 5.989, 21.976], [3.166, 4.615, 23.45], [8.423, 3.325, 23.073], [1.086, 6.042, 17.58], [4.921, 8.576, 23.07], [10.395, 8.518, 19.071], [1.421, 7.106, 21.684], [4.919, 1.86, 21.679], [4.92, 7.108, 21.682], [3.168, 9.866, 23.433], [8.551, 1.139, 12.586], [8.179, 9.473, 19.429], [2.842, 3.978, 14.425], [1.619, 0.344, 17.801], [0.504, 8.725, 16.138], [8.434, 6.01, 17.79], [10.168, 7.428, 23.499], [3.17, 5.989, 21.976], [3.168, 5.783, 19.891], [1.473, 4.921, 19.257], [3.067, 9.508, 15.42], [10.046, 0.541, 19.725], [6.669, 5.992, 21.973], [4.988, 5.317, 18.917], [10.174, 2.175, 23.493], [1.418, 3.006, 18.711], [8.42, 8.579, 23.071], [7.48, 3.26, 13.94], [8.425, 4.584, 21.493], [1.424, 1.859, 21.674], [1.416, 9.831, 21.486], [6.656, 5.911, 19.956], [6.672, 9.871, 23.442], [4.945, 10.25, 17.512], [4.926, 9.832, 21.487], [10.175, 4.618, 23.45], [1.657, 9.607, 19.344], [3.17, 2.172, 23.5], [3.263, 0.479, 19.872], [10.184, 1.196, 16.314], [4.916, 4.582, 21.494], [4.92, 3.325, 23.074], [8.218, 8.732, 17.499], [6.671, 4.618, 23.444], [2.394, 5.32, 16.007], [7.065, 7.129, 16.483], [10.038, 7.448, 17.384], [5.333, 6.808, 17.609], [8.419, 7.108, 21.682], [10.172, 0.74, 21.966], [6.67, 2.178, 23.496], [1.42, 8.575, 23.071], [6.67, 0.742, 21.968], [3.173, 7.426, 23.502], [10.17, 9.869, 23.441], [8.422, 1.859, 21.68], [9.042, 3.168, 18.245], [6.277, 3.894, 18.552], [1.423, 3.324, 23.072], [1.42, 4.58, 21.491], [10.409, 7.569, 14.15], [8.288, 10.389, 15.924], [10.308, 1.987, 10.496], [0.342, 7.656, 10.657], [9.145, 4.789, 15.308], [1.232, 4.421, 12.9], [6.54, 8.47, 19.584], [5.523, 4.852, 13.067], [5.821, 8.34, 15.509], [6.184, 1.894, 12.04], [3.258, 8.573, 18.701], [3.649, 8.231, 13.718], [3.449, 1.967, 17.955], [3.396, 4.45, 17.629]]}, "structure_after_r2SCAN": {"cell_angstrom": [10.5, 10.5, 29.0], "elements": "O O Si O O O O O O Si Si O Si Si Si O O O Si O O O Si O O O Si Si O O Si O O O Si O Si O O Si O O O O O Si O Si O Si Si O O Si Si Si O O O O O Si O O O O Si Si O O O O Hf Hf O Hf O O Hf O Hf O O Hf Hf O Hf O Hf O O O O O O Hf O O O O O Hf O Hf O O Hf Hf O O Hf O O O O O O O O O Hf O O O O Hf O O Hf Hf Hf O O Hf O Hf Hf O O O O O Hf O Ca Na Na Na Ca Na O O O O O Ca Ca O", "tags": "10000100011111010100010000011110100100011101110110011100100100010010101011121212111122212122221111112211112121212221212212112212111122222222112211111111111111", "positions_angstrom": [[5.312, 7.258, 12.016], [2.27, 1.735, 8.688], [4.449, 5.534, 6.49], [8.019, 7.15, 5.498], [8.524, 3.012, 6.722], [1.743, 8.55, 12.34], [5.318, 6.712, 5.75], [0.569, 9.319, 8.938], [6.514, 10.289, 7.988], [2.833, 0.749, 9.886], [5.946, 8.753, 11.601], [5.782, 8.707, 9.993], [1.09, 10.017, 12.233], [4.821, 1.091, 12.054], [6.81, 8.898, 8.806], [1.046, 0.33, 13.596], [5.598, 1.404, 6.125], [8.338, 9.026, 9.405], [6.651, 0.181, 6.39], [6.735, 7.722, 7.696], [9.37, 0.597, 8.141], [8.444, 3.536, 11.567], [8.494, 4.187, 7.835], [1.124, 5.967, 8.613], [9.398, 8.479, 7.189], [2.342, 7.92, 7.467], [1.857, 1.486, 7.1], [8.809, 5.194, 11.562], [4.17, 1.295, 10.576], [2.801, 1.672, 15.657], [5.83, 5.66, 11.72], [7.057, 4.287, 8.535], [5.132, 2.998, 15.02], [2.818, 5.676, 6.396], [5.484, 4.293, 8.88], [3.863, 1.642, 13.197], [4.62, 2.615, 6.623], [8.17, 0.663, 5.953], [8.886, 5.684, 7.419], [8.752, 9.947, 12.611], [10.046, 9.787, 11.587], [5.266, 4.756, 10.45], [1.88, 10.378, 6.868], [9.064, 9.294, 13.985], [9.726, 5.696, 12.727], [0.232, 4.749, 9.512], [4.791, 5.529, 8.086], [3.601, 2.544, 14.573], [8.858, 6.889, 15.604], [1.972, 9.331, 8.102], [1.638, 6.504, 7.147], [7.377, 5.945, 11.433], [4.969, 9.921, 12.238], [6.148, 4.114, 14.441], [9.27, 1.555, 6.818], [6.573, 7.714, 6.076], [1.081, 3.969, 10.561], [0.367, 1.914, 6.541], [4.869, 4.063, 5.89], [7.434, 9.197, 11.955], [4.868, 2.918, 8.224], [9.285, 6.987, 6.536], [3.149, 9.836, 9.094], [6.725, 5.194, 15.444], [9.59, 3.572, 8.863], [6.321, 9.27, 5.603], [7.665, 2.44, 12.529], [9.541, 9.507, 8.445], [1.707, 0.51, 11.022], [3.066, 2.214, 6.303], [9.568, 5.704, 10.172], [0.346, 6.641, 6.145], [4.075, 8.389, 16.661], [8.045, 4.612, 19.194], [0.549, 5.137, 15.068], [3.097, 0.709, 21.859], [6.7, 0.449, 19.626], [8.347, 9.801, 21.381], [5.062, 9.73, 19.327], [6.596, 7.396, 23.394], [10.341, 1.79, 18.06], [3.144, 6.824, 15.405], [10.066, 5.512, 19.759], [1.272, 0.0, 15.639], [10.097, 5.957, 21.871], [3.093, 4.583, 23.344], [8.35, 3.292, 22.967], [1.02, 6.009, 17.522], [4.848, 8.544, 22.965], [10.284, 8.542, 19.033], [1.348, 7.073, 21.578], [4.846, 1.827, 21.574], [4.848, 7.075, 21.576], [3.095, 9.833, 23.327], [8.567, 1.103, 12.588], [8.163, 9.47, 19.333], [2.85, 3.936, 14.322], [1.524, 0.347, 17.711], [0.44, 8.676, 16.122], [8.345, 5.97, 17.763], [10.096, 7.395, 23.393], [3.097, 5.956, 21.871], [3.1, 5.724, 19.779], [1.387, 4.874, 19.19], [2.99, 9.441, 15.343], [9.883, 0.584, 19.584], [6.596, 5.959, 21.868], [4.926, 5.221, 18.847], [10.101, 2.142, 23.387], [1.34, 2.975, 18.591], [8.347, 8.547, 22.966], [7.475, 3.205, 13.95], [8.352, 4.551, 21.388], [1.351, 1.827, 21.569], [1.343, 9.798, 21.38], [6.59, 5.874, 19.839], [6.599, 9.839, 23.337], [4.892, 10.094, 17.397], [4.852, 9.8, 21.381], [10.102, 4.585, 23.345], [1.608, 9.593, 19.25], [3.097, 2.139, 23.394], [3.2, 0.424, 19.754], [10.117, 1.17, 16.178], [4.843, 4.549, 21.388], [4.846, 3.292, 22.969], [8.14, 8.69, 17.398], [6.598, 4.586, 23.339], [2.295, 5.185, 15.957], [6.994, 7.1, 16.418], [9.96, 7.419, 17.375], [5.253, 6.745, 17.541], [8.346, 7.076, 21.576], [10.099, 0.708, 21.861], [6.597, 2.145, 23.39], [1.347, 8.542, 22.965], [6.597, 0.71, 21.862], [3.1, 7.393, 23.397], [10.096, 9.837, 23.336], [8.348, 1.826, 21.574], [9.056, 3.283, 17.957], [6.247, 3.802, 18.503], [1.35, 3.291, 22.967], [1.347, 4.547, 21.386], [10.39, 7.34, 14.186], [8.287, 10.292, 15.785], [10.318, 2.003, 10.593], [0.346, 7.563, 10.775], [9.049, 4.55, 15.899], [1.081, 4.262, 12.97], [6.529, 8.44, 19.507], [5.549, 4.814, 13.058], [5.685, 8.183, 15.363], [6.229, 1.896, 11.976], [3.117, 8.499, 18.586], [3.646, 8.176, 13.673], [3.373, 1.921, 17.871], [3.373, 4.356, 17.524]]}, "run_times": ["melt and quench of 2 cells with the learned potential PET-MAD, 64 runs (158 atoms): 2,185 to 5,118 s each on 4 vCPUs (AMD EPYC, Intel Xeon).", "r²SCAN relaxation, 128 runs (158 atoms): 114 to 1,376 s each on 16 vCPUs (AMD EPYC, Intel Xeon).", "HSE06 single point, 4 runs (158 atoms): 381 to 628 s each on 16 vCPUs (AMD EPYC)."]}